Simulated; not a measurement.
{"title": "Selective deposition: H₂ [hydrogen] on what Ru(acac)₂(CO)₂ [bis(acetylacetonato)dicarbonylruthenium] leaves on Si(100)-(2×1), with one H on each dimer atom", "notation": "A star marks what is bound to the surface. acac is acetylacetonato and CO is carbonyl. Where an atom is called the face's, it may be the fragment's.", "series": [{"series": "Selective deposition: H₂ [hydrogen] on what Ru(acac)₂(CO)₂ [bis(acetylacetonato)dicarbonylruthenium] leaves on each surface", "what_changes": "the surface"}, {"series": "Selective deposition: H₂ [hydrogen] on what each precursor leaves on Si(100)-(2×1), with one H on each dimer atom", "what_changes": "the precursor"}, {"series": "Selective deposition: each co-reactant on what Ru(acac)₂(CO)₂ [bis(acetylacetonato)dicarbonylruthenium] leaves on Si(100)-(2×1), with one H on each dimer atom", "what_changes": "the co-reactant"}], "method": {"slab": "The slab was cut from the bulk crystal, with 7 atomic layers and an H-capped back. The lowest 2 layers and their H are held. Its pattern was then repeated in a wider cell. It carries the product of the fastest first reaction that was found, Si–H* + Ru(acac)₂(CO)₂ → Si–Ru(acac)(CO)₂* + Hacac. For this record DFT relaxed all but the 64 held atoms of the slab's 178 (RuSi₁₁₂C₇H₅₄O₄), in a periodic cell of 15.37 by 15.37 Å at 90° (2.36 nm²) that is 30 Å high.", "dft": "Plane-wave PAW DFT, with a cutoff of 540 eV (around which the plane waves fade out), a 2×2 mesh of k-points shifted from Γ by 0.5 and 0.5 of a step, Gaussian smearing of 0.01 eV and a dipole correction. Each gas is one molecule in a box, at the same cutoff. Structures were converged on r²SCAN+rVV10's own forces, to 0.03 eV/Å unless a doubt says otherwise, by our optimiser, in which a learned potential only chooses the next point. Each energy is then a single point with a search for lower electronic states, magnetic ones included. The values in HSE06-D3(BJ), optB88-vdW, rev-vdW-DF2 and ωB97M-V are such single points on r²SCAN+rVV10's structures, and not those methods' own minima or saddles.", "search_for_poses": "The bound state is the lowest unreacted one that the searches for reactions met, so only places near the reacting sites were tried.", "search_for_reactions": "The sorts of reaction were chosen by rule, from the molecule's groups and the face's sites. Each was searched with the potential PET-MAD (PET-MAD-S 1.6, learned from r²SCAN without spin), with D3(BJ) added, from many docked starts at a few sites of each kind, by climbing from half-made bonds and by driving them. A second search with a learned potential proposed further paths. DFT followed the likeliest paths of the likeliest sorts, going by their tops and by how firmly their products are held. A product is its own path's, and a lower one may lie at another site. A saddle has a negative curvature in DFT, and was followed down on both sides. No barrier was searched for between the gas, the bound state and a path's own start. A lower path, or another reaction altogether, may exist.", "warnings": "The optimiser's points go through the program's interface for dynamics, which can warn of a trajectory's energy whenever the search jumps to an unrelated structure. A real change of electronic state at a given structure shows against its single point, and is then listed as a doubt.", "states": "All of these are r²SCAN+rVV10's, unless a key names another method. An atom's number is its place in the cell, and a bonded neighbour is any atom within about 1.3 times the sum of the covalent radii, which at a saddle can be a mere contact. Energies count from the surface before the step, with any arriving gas far away. An imaginary wavenumber is from DFT's curvature along a direction that the optimiser's model gave, so its size is a lower limit. Bader's charges are left out where their basins were doubtful, and on a slab with covalent bonds between like atoms, where their signs can mislead. Löwdin's are on another scale, and are too positive by the electrons that their orbitals miss, as their mean shows. A slab's gap and edges are those of the whole thin slab at its k-points, surface states and underside included, so they aren't the material's own. Those points omit Γ, so they can overstate even the slab's gap, and serve only to compare states. Where a molecule has no bound empty level, its LUMO is a state of its box. The dipole is the whole cell's, and is positive where its positive end is on top. Lists of vibrations hold the other atoms still, and so can give a smaller imaginary one. Positions are those of the molecule and the atoms that hold it, with the vacuum along +z."}, "known_errors": ["This method's transition states missed our check against measurements: r²SCAN+rVV10 put 18 of 19, mostly of small molecules on silicon and metals, lower against the gas than experiments do, and was off by 0.38 eV on average (76% of their mean size, or 3.7 decades in a rate at 250 °C), and rev-vdW-DF2 by 0.30 eV (59%). A second check judged r²SCAN+rVV10's mean errors by pass marks that we fixed beforehand. Its measurements are mostly of small molecules, and its desorptions mostly of weakly bound ones, near 200 K. The 55 free-energy barriers to desorption from metals were 22% off, mostly too high, which passes, but is no better than guessing one value for all (rev-vdW-DF2 was 30% off, mostly too low, and misses). Without Au and Ag r²SCAN+rVV10's error is 32%, which would miss. The 31 on bare oxides and graphite were 18% off, which passes (rev-vdW-DF2 was 29% off, and misses). The 20 prefactors of desorption were 1.5 decades off, mostly too high, which only just passes, but is no better than guessing one value for all. The 16 free-energy barriers to a first reaction on metals were 26% off, mostly too low, which misses (rev-vdW-DF2 was 26% off, mostly too low, and misses). The 14 free-energy barriers to a layer's decomposition on metals were 51% off, mostly too high, which misses, and is no better than guessing one value for all (rev-vdW-DF2 was 50% off, and misses). The worst was four times too high, in a perfect layer that left its fragments no free site, and 3 more layers gave no value. The 10 chances that a precursor reacts at a collision were 4.2 decades off, too high in 8, which misses, and is no better than guessing one value for all (rev-vdW-DF2 was 4.0 decades off, too high in 8, and misses). About half of those references are our estimates from the dose that saturates a face, whereas the calculation is for its best site. The 12 chances that H₂ or CH₄ reacts at a collision with a metal were 1.6 decades off, too high in 12, which passes (rev-vdW-DF2 was 1.0 decades off, too high in 10, and passes). The 43 full layers' densities were 27% off, which misses. On metals the outcome was right for 42 of 43 molecules that react on heating, and 18 of 27 that leave whole, which misses. Another 5 of its slowest cases hadn't ended. No rate was checked for a precursor of Mo, Ru or Hf, on a native oxide, or for any precursor on a layer.", "In r²SCAN+rVV10, 39 bound states moved by 0.02 eV on average (1% of the binding), and by 0.2 eV at most. The tops of 34 fastest reactions moved by 0.11 eV (11% of the barrier): four were lower by 0.1 to 0.5 eV, and three were higher, the worst by 0.8 and 1.2 eV. Once a slower reaction's top fell by 0.5 eV, which made it the fastest. Both searches share their potentials and their rules for sites, so they can miss the same path.", "Outside the rates, energies are electronic ones, extrapolated to no smearing, with no zero-point, thermal or entropy terms and no spin–orbit coupling. They hold for this slab and coverage, and the slab's size wasn't varied for this case.", "The face is one ideal slab, without steps, defects or impurities other than any that its description names, and it carries one such molecule in each cell.", "These are calculated steps on ideal slabs, and no forecast of whether or where a film grows, even where the methods agree. A rule that we built on such steps called 22 of 50 published cases of selective deposition rightly (44%), where always saying “no selectivity” gets 25.", "Our H-terminated Si(100) is taken to keep all its H, but a dimer's loss of H₂ costs only 2.2 eV on average in r²SCAN+rVV10. So a hot face has some bare dimers, whose reactions are left out, and can outweigh those that are given."], "doubts": ["This is the flat monohydride, whereas a wafer that was last cleaned in HF is rougher and richer in H.", "The fragment is taken as given. By r²SCAN+rVV10 at 250 °C and 10 Pa it forms at 10^-11.6 s⁻¹ for each site. That first reaction has doubts of its own.", "Some of these results are doubtful; see the notes after them."], "binding": {"value": {"quantity": "adsorption energy, which is negative where it binds. With its sign turned it's the barrier to desorption, if none lies in the way of adsorption", "eV": {"r²SCAN+rVV10": -0.12, "HSE06-D3(BJ)": -0.1, "optB88-vdW": -0.06, "rev-vdW-DF2": -0.05, "ωB97M-V": -0.17}, "agreement": "The slab's 5 methods with dispersion agree on the sign, and span 0.12 eV, or 100% of r²SCAN+rVV10's value."}, "held_by": "no bond or hydrogen bond, going by distances", "shortest_distances_Å": {"its H to the face's Ru": 2.23}, "states": {"the surface alone": {"bonded_neighbours_Å": {"Ru160": "C175 1.84, C177 1.85, O167 2.05, O163 2.06, Si105 2.37"}, "loewdin_charges_e": {"Ru160": 0.64, "mean of all atoms": 0.04}, "gap_eV": {"r²SCAN+rVV10": 1.84, "HSE06-D3(BJ)": 2.34}, "band_edges_from_the_vacuum_eV": {"r²SCAN+rVV10": {"highest_filled": -4.96, "lowest_empty": -3.12}, "HSE06-D3(BJ)": {"highest_filled": -5.2, "lowest_empty": -2.86}}, "dipole_e_Å": 0.63}, "the free molecule": {"bonded_neighbours_Å": {"H179": "H180 0.74", "H180": "H179 0.74"}, "loewdin_charges_e": {"H179": 0.04, "H180": 0.04, "mean of all atoms": 0.04}, "homo_lumo_gap_eV": {"r²SCAN+rVV10": 10.91, "HSE06-D3(BJ)": 11.49}}, "the bound molecule": {"bonded_neighbours_Å": {"Ru160": "C175 1.85, C177 1.85, O163 2.08, O167 2.08, Si105 2.38", "H179": "H180 0.76", "H180": "H179 0.76"}, "loewdin_charges_e": {"Ru160": 0.65, "H179": 0.04, "H180": 0.06, "mean of all atoms": 0.04}, "gap_eV": {"r²SCAN+rVV10": 1.97, "HSE06-D3(BJ)": 2.41}, "dipole_e_Å": 0.76}}, "vibrations": {"method": "r²SCAN+rVV10, harmonic, with imaginary wavenumbers written as negative", "moving_atoms": "H2", "zero_point_energy_less_the_reactants_eV": 0.09, "wavenumbers_per_cm": [4155, 600, 331, 308, 243, 200]}, "positions_Å": "Si105 1.92 14.17 15.02; Ru160 1.92 13.56 17.33; O163 0.48 14.96 17.86; O167 3.36 14.96 17.87; C175 0.63 12.29 16.94; C177 3.21 12.29 16.94; H179 1.93 12.93 19.46; H180 1.90 13.65 19.70"}, "notes_on_the_binding": ["HSE06-D3(BJ)'s values are less sure, since the program warned of the bound molecule (dispersion reference change)."], "reactions": [{"sort": "transfer of its hydrogen to the fragment's acac", "equation": "Ru(acac)(CO)₂* + H₂ → RuH(CO)₂* + Hacac", "reacting_bonds": {"where_the_path's_search_began": "at the grafted Ru, with the molecule's hydrogen going straight to the acac", "bonds_to_form": ["H180–O163", "Ru160–H179"], "bonds_to_break": ["H179–H180"], "bonds_free_to_break_or_stay": ["Ru160–O163", "Ru160–O167"]}, "outcome": "One saddle was found on the path.", "values": [{"quantity": "barrier, from the bound molecule to the highest saddle", "eV": {"r²SCAN+rVV10": 1.42, "HSE06-D3(BJ)": 1.38, "optB88-vdW": 1.5, "rev-vdW-DF2": 1.42, "ωB97M-V": 1.28}, "agreement": "The slab's 5 methods with dispersion span 0.22 eV, or 15% of r²SCAN+rVV10's value."}, {"quantity": "energy of the highest saddle, from the reactants apart", "eV": {"r²SCAN+rVV10": 1.3, "HSE06-D3(BJ)": 1.28, "optB88-vdW": 1.44, "rev-vdW-DF2": 1.38, "ωB97M-V": 1.11}, "agreement": "The slab's 5 methods with dispersion agree on the sign, and span 0.33 eV, or 25% of r²SCAN+rVV10's value."}, {"quantity": "reaction energy with all the products on the surface, from the reactants apart", "eV": {"r²SCAN+rVV10": 0.82, "HSE06-D3(BJ)": 0.82, "optB88-vdW": 0.98, "rev-vdW-DF2": 0.92, "ωB97M-V": 0.64}, "agreement": "The slab's 5 methods with dispersion agree on the sign, and span 0.34 eV, or 41% of r²SCAN+rVV10's value."}, {"quantity": "reaction energy with the by-product in the gas, from the reactants apart", "eV": {"r²SCAN+rVV10": 1.62, "HSE06-D3(BJ)": 1.5, "optB88-vdW": 1.81, "rev-vdW-DF2": 1.53, "ωB97M-V": 1.62}, "agreement": "The slab's 5 methods with dispersion agree on the sign, and span 0.31 eV, or 19% of r²SCAN+rVV10's value."}, {"quantity": "desorption energy of the by-product, which includes the surface's relaxation afterwards, with no barrier searched for", "eV": {"r²SCAN+rVV10": 0.79, "HSE06-D3(BJ)": 0.67, "optB88-vdW": 0.82, "rev-vdW-DF2": 0.61, "ωB97M-V": 0.98}, "agreement": "The slab's 5 methods with dispersion agree on the sign, and span 0.37 eV, or 47% of r²SCAN+rVV10's value."}], "notes": ["HSE06-D3(BJ)'s values are less sure, since the program warned of the path's start, the saddle, the path's end and the surface after the step (dispersion reference change)."], "states": [{"state": "the path's start", "is": "a minimum", "energy_eV": -0.12, "lengths_Å": {"H180–O163": 2.67, "Ru160–H179": 2.23, "H179–H180": 0.76, "Ru160–O163": 2.08, "Ru160–O167": 2.08}, "bonded_neighbours_Å": {"Ru160": "C175 1.85, C177 1.85, O163 2.08, O167 2.08, Si105 2.38", "O163": "C162 1.27, Ru160 2.08", "O167": "C165 1.27, Ru160 2.08", "H179": "H180 0.76", "H180": "H179 0.76"}, "loewdin_charges_e": {"Ru160": 0.65, "O163": -0.47, "O167": -0.47, "H179": 0.04, "H180": 0.06, "mean of all atoms": 0.04}, "gap_eV": {"r²SCAN+rVV10": 1.97, "HSE06-D3(BJ)": 2.41}, "dipole_e_Å": 0.76}, {"state": "the saddle", "is": "a saddle", "energy_eV": 1.3, "lengths_Å": {"H180–O163": 0.99, "Ru160–H179": 1.7, "H179–H180": 1.73, "Ru160–O163": 2.28, "Ru160–O167": 2.11}, "angles_deg": {"H179–H180–O163": 129, "Ru160–O163–H180": 72, "H180–H179–Ru160": 80, "O163–Ru160–H179": 76, "O167–Ru160–H179": 87}, "imaginary_wavenumber_per_cm": 404, "bonded_neighbours_Å": {"Ru160": "H179 1.70, C177 1.82, C175 1.84, O167 2.11, O163 2.28, Si105 2.50", "O163": "H180 0.99, C162 1.38, Ru160 2.28", "O167": "C165 1.24, Ru160 2.11", "H179": "Ru160 1.70", "H180": "O163 0.99"}, "loewdin_charges_e": {"Ru160": 0.63, "O163": -0.47, "O167": -0.38, "H179": -0.28, "H180": 0.41, "mean of all atoms": 0.04}, "gap_eV": {"r²SCAN+rVV10": 1.32, "HSE06-D3(BJ)": 1.93}, "dipole_e_Å": 1.09}, {"state": "the path's end", "is": "a minimum", "energy_eV": 0.82, "lengths_Å": {"H180–O163": 0.98, "Ru160–H179": 1.66, "H179–H180": 3.28, "Ru160–O163": 2.22, "Ru160–O167": 2.12}, "bonded_neighbours_Å": {"Ru160": "H179 1.66, C177 1.82, C175 1.83, O167 2.12, O163 2.22, Si105 2.50", "O163": "H180 0.98, C162 1.36, Ru160 2.22", "O167": "C165 1.24, Ru160 2.12", "H179": "Ru160 1.66", "H180": "O163 0.98"}, "loewdin_charges_e": {"Ru160": 0.63, "O163": -0.4, "O167": -0.39, "H179": -0.24, "H180": 0.42, "mean of all atoms": 0.04}, "gap_eV": {"r²SCAN+rVV10": 1.59, "HSE06-D3(BJ)": 2.2}, "dipole_e_Å": 0.93}, {"state": "the surface after the step", "is": "a minimum", "lengths_Å": {"Ru160–H179": 1.66}, "bonded_neighbours_Å": {"Ru160": "H179 1.66, H151 1.92, C175 1.85, C177 1.94, Si105 2.31, Si103 2.63", "H179": "Ru160 1.66"}, "loewdin_charges_e": {"Ru160": 0.39, "H179": -0.23, "mean of all atoms": 0.04}, "gap_eV": {"r²SCAN+rVV10": 1.62, "HSE06-D3(BJ)": 2.1}, "band_edges_from_the_vacuum_eV": {"r²SCAN+rVV10": {"highest_filled": -5.51, "lowest_empty": -3.9}, "HSE06-D3(BJ)": {"highest_filled": -5.73, "lowest_empty": -3.63}}, "dipole_e_Å": -0.09, "other_bonds_since_the_reactants": "Si103–Ru160 and H151–Ru160 formed"}, {"state": "the leaving gas", "is": "a molecule of C₅H₈O₂", "lengths_Å": {"H180–O163": 1.03}, "bonded_neighbours_Å": {"O163": "H180 1.03, C162 1.31", "O167": "C165 1.25", "H180": "O163 1.03"}, "loewdin_charges_e": {"O163": -0.43, "O167": -0.43, "H180": 0.41, "mean of all atoms": 0.04}, "homo_lumo_gap_eV": {"r²SCAN+rVV10": 4.08, "HSE06-D3(BJ)": 4.96}}], "vibrations_at_its_top": {"method": "r²SCAN+rVV10, harmonic, with imaginary wavenumbers written as negative", "moving_atoms": "C5H9O2", "zero_point_energy_less_the_reactants_eV": 0.18, "wavenumbers_per_cm": [3217, 3175, 3160, 3145, 3084, 3071, 3022, 3013, 1690, 1664, 1612, 1467, 1457, 1455, 1448, 1400, 1386, 1370, 1281, 1217, 1153, 1049, 1032, 1019, 999, 945, 884, 854, 770, 681, 666, 627, 537, 515, 403, 391, 235, 219, 206, 198, 177, 145, 135, 126, 73, 65, 32, -407]}, "positions_Å": {"the saddle": "Si105 1.92 14.16 15.10; Ru160 1.88 13.40 17.49; C161 -0.72 16.76 19.21; C162 0.53 16.06 18.84; O163 0.28 14.81 18.30; C164 1.76 16.59 18.96; C165 3.04 16.04 18.56; C166 4.24 16.89 18.83; O167 3.22 14.94 18.01; H168 -1.30 16.15 19.91; H169 -1.35 16.87 18.32; H170 -0.53 17.74 19.64; H171 1.80 17.58 19.39; H172 4.16 17.82 18.26; H173 4.26 17.17 19.89; H174 5.15 16.37 18.56; C175 0.63 12.13 17.04; C177 3.18 12.19 17.10; H179 1.80 13.04 19.15; H180 0.45 14.12 18.99", "the surface after the step": "Si103 1.91 16.61 14.84; Si105 1.92 14.22 14.90; H151 1.97 16.94 16.38; Ru160 1.71 15.14 17.01; C175 1.08 13.59 17.79; C177 3.50 14.97 17.73; H179 0.10 15.34 16.63"}}], "rates": {"about": "Rates are by transition-state theory, from each named method's energies on r²SCAN+rVV10's structures, with a value for each temperature. The spread is the range of the methods' logarithms. rev-vdW-DF2 and optB88-vdW are close kin, so their agreement shows little. Gases are ideal, with their translation, rigid rotation, symmetry number and spin. Calculated vibrations are r²SCAN+rVV10's harmonic ones, of the whole molecule and of the surface's light atoms that it engages. A small imaginary one counts as real, and any under 50 cm⁻¹ is raised to that. Every site is taken to cover 0.2 nm², to match the calculated one, to ignore its neighbours and to trap each molecule that strikes it while it's empty. Desorption follows from that by detailed balance. “At once” marks a constant over kT/h, about 10¹³ s⁻¹, where this theory fails and no spread is given. A reaction's rate is how fast an unreacted site is converted for good, if that were its only reaction. A product can fall back until its by-product leaves, or until a further step uses it up, which is assumed to take a second. Only the time that a site spends unreacted is counted, so a rate can exceed that step's. The rate includes the wait for a molecule, so it can't exceed the collisions, and methods that all reach that limit may still differ on the barrier. Tunnelling, other conformers and a weakly bound molecule's free gliding are left out, so the spread isn't the whole error. These are single steps on an ideal face, and not rates of growth.", "celsius": [150, 250, 350, 450], "gas_pressure_Pa": 10, "log10_collisions_with_a_site_per_second": [5.3, 5.2, 5.2, 5.1], "the_whole_molecule": {"vibrations": "calculated", "entropy_of_adsorption_J_per_mol_K_at_250_C_and_1_bar": -97, "desorption": {"log10_rate_constant_per_second": {"r²SCAN+rVV10": ["at once", "at once", "at once", "at once"], "rev-vdW-DF2": ["at once", "at once", "at once", "at once"], "optB88-vdW": ["at once", "at once", "at once", "at once"], "HSE06-D3(BJ)": ["at once", "at once", "at once", "at once"], "ωB97M-V": ["at once", "at once", "at once", "at once"]}}, "log10_share_of_sites_taken_if_it_did_not_react": {"r²SCAN+rVV10": [-8.4, -8.6, -8.6, -8.7], "rev-vdW-DF2": [-9.3, -9.3, -9.3, -9.2], "optB88-vdW": [-9.2, -9.2, -9.2, -9.1], "HSE06-D3(BJ)": [-8.7, -8.7, -8.8, -8.8], "ωB97M-V": [-7.8, -8.1, -8.2, -8.3], "spread": [1.5, 1.2, 1.1, 0.9]}}, "reactions": [{"equation": "Ru(acac)(CO)₂* + H₂ → RuH(CO)₂* + Hacac", "vibrations": "calculated", "over_its_transition_state_from_the_bound_molecule": {"log10_prefactor_per_second_at_250_C": 10.8, "arrhenius_activation_energy_eV_at_250_C": {"r²SCAN+rVV10": 1.46, "rev-vdW-DF2": 1.46, "optB88-vdW": 1.53, "HSE06-D3(BJ)": 1.42, "ωB97M-V": 1.32}, "log10_rate_constant_per_second": {"r²SCAN+rVV10": [-6.6, -3.2, -1.0, 0.7], "rev-vdW-DF2": [-6.5, -3.2, -1.0, 0.7], "optB88-vdW": [-7.4, -3.9, -1.6, 0.1], "HSE06-D3(BJ)": [-6.1, -2.8, -0.6, 0.9], "ωB97M-V": [-4.9, -1.9, 0.2, 1.6], "spread": [2.5, 2.0, 1.8, 1.5]}}, "log10_reverse_rate_constant_per_second": {"r²SCAN+rVV10": [7.7, 8.6, 9.3, 9.8], "rev-vdW-DF2": [7.9, 8.8, 9.5, 9.9], "optB88-vdW": [7.9, 8.9, 9.5, 10.0], "HSE06-D3(BJ)": [7.9, 8.9, 9.5, 10.0], "ωB97M-V": [7.7, 8.7, 9.4, 9.9], "spread": [0.2, 0.3, 0.2, 0.2]}, "desorption_of_its_by_product": {"log10_prefactor_per_second_at_250_C": 17.9, "arrhenius_activation_energy_eV_at_250_C": {"r²SCAN+rVV10": 0.65, "optB88-vdW": 0.68, "HSE06-D3(BJ)": 0.53, "ωB97M-V": 0.84}, "log10_rate_constant_per_second": {"r²SCAN+rVV10": [10.2, 11.7, 12.7, "at once"], "rev-vdW-DF2": [12.4, "at once", "at once", "at once"], "optB88-vdW": [9.8, 11.4, 12.4, 13.2], "HSE06-D3(BJ)": [11.6, 12.9, "at once", "at once"], "ωB97M-V": [7.9, 9.9, 11.1, 12.0], "spread": [4.5, null, null, null]}}, "log10_chance_that_a_colliding_molecule_reacts_before_it_leaves": {"r²SCAN+rVV10": [-20.2, -17.0, -14.8, -13.2], "rev-vdW-DF2": [-21.1, -17.7, -15.4, -13.7], "optB88-vdW": [-21.9, -18.3, -15.9, -14.1], "HSE06-D3(BJ)": [-20.0, -16.8, -14.6, -13.0], "ωB97M-V": [-18.2, -15.2, -13.2, -11.8], "spread": [3.7, 3.1, 2.7, 2.3]}, "log10_rate_per_site_per_second": {"r²SCAN+rVV10": [-15.0, -11.8, -9.6, -8.0], "rev-vdW-DF2": [-15.9, -12.5, -10.2, -8.6], "optB88-vdW": [-16.6, -13.1, -10.7, -9.0], "HSE06-D3(BJ)": [-14.7, -11.6, -9.4, -7.9], "ωB97M-V": [-12.9, -10.0, -8.1, -6.7], "spread": [3.7, 3.1, 2.6, 2.3]}}]}, "notes_on_the_results": {"doubts": ["D3's coefficients for Ru switch near these structures, by a step of about 0.10 eV for each such atom, so HSE06-D3(BJ)'s values are less sure."]}, "run_times": ["r²SCAN+rVV10 relaxation, with the learned potential PET-MAD choosing the steps, 5 runs (165 to 180 atoms): 240 to 876 s each on 16 vCPUs (AMD EPYC, Intel Xeon).", "r²SCAN+rVV10 single point, with a search for lower electronic states, 8 runs (165 to 180 atoms): 247 to 1,252 s each on 16 vCPUs (AMD EPYC, Intel Xeon).", "r²SCAN+rVV10 relaxation of a molecule in the DFT code, with the learned potential PET-MAD choosing the steps, 2 runs (2 to 15 atoms): 13 to 46 s each on 8 vCPUs (AMD EPYC, Intel Xeon).", "r²SCAN+rVV10 single point of a molecule in the DFT code, with a search for lower electronic states, 2 runs (2 to 15 atoms): 18 to 98 s each on 8 vCPUs (AMD EPYC).", "search for the step's paths with the learned potential PET-MAD and D3(BJ) (180 atoms): 2,327 s on 16 vCPUs (AMD EPYC).", "first guesses at the step's saddles with the learned potential PET-MAD and D3(BJ) (180 atoms): 564 s on 16 vCPUs (AMD EPYC).", "searches for saddles and their ends with a learned potential, and not DFT, 3 runs (180 atoms): 17 to 98 s each on one shared H100.", "turning groups about their bonds, with no energies: 3 s on 4 vCPUs (Intel Xeon).", "checks of the proposed structures with the learned potential PET-MAD and D3(BJ) (180 atoms): 382 s on 8 vCPUs (AMD EPYC).", "r²SCAN+rVV10 search for saddles and their ends in the DFT code, with the learned potential PET-MAD choosing the steps (180 atoms): 2,954 s on 32 vCPUs (AMD EPYC).", "anneals by molecular dynamics, and relaxations with a learned potential, and not DFT (165 atoms): 49 s on one shared H100.", "rev-vdW-DF2 single point of a molecule in the DFT code, with a search for lower electronic states, 2 runs (2 to 15 atoms): 10 to 50 s each on 8 vCPUs (AMD EPYC, Intel Xeon).", "optB88-vdW single point of a molecule in the DFT code, with a search for lower electronic states, 2 runs (2 to 15 atoms): 10 to 51 s each on 8 vCPUs (AMD EPYC, Intel Xeon).", "HSE06-D3(BJ) single point of a molecule in the DFT code, with a search for lower electronic states, 2 runs (2 to 15 atoms): 9 to 66 s each on 8 vCPUs (AMD EPYC, Intel Xeon).", "ωB97M-V single point of a molecule in the DFT code, with a search for lower electronic states, 2 runs (2 to 15 atoms): 25 to 140 s each on 8 vCPUs (AMD EPYC, Intel Xeon).", "rev-vdW-DF2 single point, with a search for lower electronic states (178 atoms): 402 s on 16 vCPUs (Intel Xeon).", "optB88-vdW single point, with a search for lower electronic states (178 atoms): 221 s on 16 vCPUs (Intel Xeon).", "a run of the DFT code that needed more memory, 4 runs (165 to 178 atoms): 361 to 1,663 s each on 16 vCPUs (AMD EPYC, Intel Xeon).", "HSE06-D3(BJ) single point, with a search for lower electronic states (178 atoms): 1,292 s on 32 vCPUs (Intel Xeon).", "a run of the DFT code that needed more memory, 2 runs (165 to 178 atoms): 2,168 to 3,139 s each on 32 vCPUs (AMD EPYC, Intel Xeon).", "a run of the DFT code that needed more memory, 2 runs (165 to 178 atoms): 2,721 to 3,185 s each on 60 vCPUs (AMD EPYC).", "ωB97M-V single point, with a search for lower electronic states (178 atoms): 4,370 s on 32 vCPUs (AMD EPYC).", "rev-vdW-DF2 single points on 4 structures in the DFT code, with a search for lower electronic states (180 atoms): 1,299 s on 16 vCPUs (Intel Xeon).", "optB88-vdW single points on 4 structures in the DFT code, with a search for lower electronic states (180 atoms): 969 s on 16 vCPUs (Intel Xeon).", "HSE06-D3(BJ) single points on 4 structures in the DFT code, with a search for lower electronic states (180 atoms): 3,090 s on 32 vCPUs (AMD EPYC).", "ωB97M-V single points on 4 structures in the DFT code, with a search for lower electronic states (180 atoms): 18,149 s on 32 vCPUs (AMD EPYC).", "r²SCAN+rVV10 force constants by finite differences in the DFT code, 9 runs (165 to 180 atoms): 592 to 5,553 s each on 16 vCPUs (AMD EPYC, Intel Xeon).", "r²SCAN+rVV10 force constants by finite differences in the DFT code, 2 runs (2 to 15 atoms): 25 to 621 s each on 8 vCPUs (AMD EPYC, Intel Xeon)."]}